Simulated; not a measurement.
{"formula": "PdAgAl2", "space_group": "P4/mmm", "property": "relaxed structure and formation energy", "method": {"name": "r²SCAN", "program": "dft", "known_error": "On alloys and other crystals with few anions or none in our tests, it missed measured formation enthalpies by 0.05 eV per atom and volumes by 1.5% on average. Its competing phases and elements may have used any of our builds. Put on one zero, their energies agreed within 0.13 meV per atom in nine of ten, but about one magnetic run in fifty ended in another state."}, "notes": ["A learned potential took the relaxation's first steps, and DFT finished it. No distortion of lower symmetry was looked for, except any that an order of spins or orbitals brings, so the crystal may be unstable against one.", "The hull is built from a list of measured and predicted phases of these elements, in the same method. Most of those were relaxed by a learned potential and then loosely by DFT, which in a few left the potential's cell as it was.", "In our tests the cohesive energies of 22 transition metals missed by 0.4 eV per atom on average, and a compound carries its elements' errors in proportion.", "The states at the Fermi level are averaged over about 0.1 eV.", "The formation energy is relative to fcc Pd (ferromagnetic in r²SCAN, unlike the real metal; the moments lower that metal by about 10 meV per Pd atom), fcc Ag and fcc Al.", "Our list of phases has no other structure of this formula, so none was compared."], "structure": {"cell": {"a": 3.104, "c": 6.266}, "sites": [["Pd", "1a", 0, 0, 0], ["Ag", "1b", 0, 0, 0.5], ["Al", "2h", 0.5, 0.5, 0.2328]], "relaxed_in": "r²SCAN", "before_relaxation": {"source": "a calculated one from the Alexandria database", "space_group": "P4/mmm", "cell": {"a": 3.061, "c": 6.643}, "sites": [["Pd", "1a", 0, 0, 0], ["Ag", "1b", 0, 0, 0.5], ["Al", "2h", 0.5, 0.5, 0.2296]]}}, "values": {"formation_energy_eV_per_atom": -0.458, "energy_above_hull_meV_per_atom": 66, "cohesive_energy_eV_per_atom": 4.0, "band_gap_eV": 0.0, "states_at_fermi_level_per_eV_per_atom": 0.2, "unenhanced_sommerfeld_coefficient_mJ_per_K2_per_mol_of_atoms": 0.47, "density_g_per_cm3": 7.38, "volume_Å3_per_atom": 15.1, "magnetic_order": "none", "dimensions_of_bonding": 3, "is_polar": false, "nearest_neighbours_Å": {"Pd–Al": 2.64, "Ag–Al": 2.76}, "neighbours": {"Pd": "8 Al at 2.64 Å, 4 Pd at 3.10 Å and 2 Ag at 3.13 Å", "Ag": "8 Al at 2.76 Å, 4 Ag at 3.10 Å and 2 Pd at 3.13 Å", "Al": "4 Pd at 2.64 Å, 4 Ag at 2.76 Å and 5 Al (1 at 2.92 and 4 at 3.10 Å)"}, "lowest_mixture_of_other_formulas": [{"formula": "Pd2Al3", "space_group": "P-3m1", "share_of_atoms": 0.532, "formation_energy_eV_per_atom": -0.804, "structure_is_from": "the Materials Project"}, {"formula": "Ag3Al", "space_group": "R3", "share_of_atoms": 0.333, "formation_energy_eV_per_atom": -0.064, "structure_is_from": "the Materials Project"}, {"formula": "Pd8Al21", "space_group": "I4_1/a", "share_of_atoms": 0.134, "formation_energy_eV_per_atom": -0.556, "structure_is_from": "the Materials Project"}], "energy_above_that_mixture_meV_per_atom": 66}, "notes_on_the_results": {"notes": ["No lower state came from starting with parallel spins."]}, "run_times": {"relaxation_and_ground_state": ["The learned potential PET-MAD, first guess at the structure, which DFT may not use (4 atoms): 12 s on 4 vCPUs (AMD EPYC).", "r²SCAN single point, 4 runs (4 atoms): from 5 s (144 k-points, spin-polarised) to 8 s (512 k-points, spin-polarised, light settings) on 4 vCPUs (AMD EPYC), summing to 27 s.", "r²SCAN relaxation (4 atoms, 576 k-points, 5 steps): 11 s on 4 vCPUs (AMD EPYC).", "r²SCAN relaxation (4 atoms, 3,388 k-points, 8 steps): 17 s on 16 vCPUs (AMD EPYC).", "r²SCAN single point with band energies (4 atoms, 810 k-points, bands at 325 k-points): 9 s on 4 vCPUs (AMD EPYC).", "Together these used 8.5 vCPU-minutes."]}}